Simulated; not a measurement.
{"formula": "Ca4As2S", "space_group": "I-42d", "property": "surface energy and band edges", "of": {"face": "(1 0 1)", "terminations": ["half a plane of As, with CaS at 0.75 Å beneath it as cut", "half a plane of As, with CaS at 0.75 Å beneath it as cut"]}, "method": {"name": "r²SCAN on a slab, with HSE06 for the band edges that are marked so", "program": "dft", "known_error": "In our tests on ten faces, ionisation energies were on average 0.4 eV off in HSE06 and 0.8 in r²SCAN, and up to 1.1 and 1.7 too low (MgO), and seven faces' affinities 0.3 and 0.4 eV off on average, and up to 0.9 and 1.2; the surface energy is untested."}, "notes": ["The band edges are the crystal's own, and leave out the face's states in the gap, which either side may hold.", "The cut leaves half of one plane on each side, and a face that ends in a whole plane can have very different values.", "The cut breaks 10.9 Ca–As (2.91 to 3.26 Å) and 10.9 Ca–S (2.89 to 3.26 Å) bonds per nm², for the two new faces together.", "The slab's two sides end in the same planes, but their atoms may lie differently, so its energy and stress are their means, and any pair of numbers has one for each.", "The slab is bare and stoichiometric. A learned potential (PET-OMat) chose its cut and starting positions, from which r²SCAN relaxed it, with its middle held. A reconstruction may have been missed.", "The remaining notes are on the crystal's structure and ground state.", "The gap in r²SCAN is typically 20 to 30% too narrow, by our tests."], "caution": "Some of these results are doubtful; see the notes after them.", "values": {"mean_surface_energy_J_per_m2": 0.91, "ionisation_energy_eV": [4.05, 4.06], "electron_affinity_eV": [2.03, 2.05], "ionisation_energy_hse06_eV": [4.24, 4.26], "electron_affinity_hse06_eV": [1.87, 1.9], "filled_surface_states_above_valence_top_eV": 0.68, "empty_surface_states_below_conduction_bottom_eV": 1.09, "mean_tensile_surface_stress_averaged_over_directions_N_per_m": -0.6, "outer_atoms_move_out_from_slab_middle_A": [{"As": -0.06}, {"As": 0.01}]}, "structure": {"cell": {"a": 8.803, "c": 8.877}, "sites": [["Ca", "16e", 0.0694, 0.1849, 0.3102], ["As", "8d", 0.3679, 0.25, 0.125], ["S", "4a", 0, 0, 0]], "relaxed_in": "r²SCAN", "starting_structure": "a calculated one from the Alexandria database", "slab": {"atoms": 84, "thickness_A": 18.8, "surface_cell": {"a": 7.65, "b": 14.61, "gamma": 80.2}}}, "ground_state": {"method": "r²SCAN", "program": "dft", "energy_above_hull_meV_per_atom": 17, "magnetic_order": "none"}, "notes_on_the_results": {"notes": ["The slab has a gap of at most 0.3 eV, because its faces have states of their own or charge passes between them. Moments or a larger reconstruction could widen the gap and lower the energy.", "Another cut of this face, which the learned potential puts about as low or lower, wasn't calculated to the end or failed a check."]}, "run_times": {"this_property": ["The learned potential PET-OMat, first guess at the structure, which DFT may not use (14 atoms): 6 s on 4 vCPUs (AMD EPYC).", "The learned potential PET-OMat, screening and relaxations of candidate slabs, 4 runs (at most 128 atoms): from 66 s (1 face) to 5.0 min (12 faces) on 16 vCPUs, summing to 8.5 min.", "r²SCAN single point, 31 runs: from 9 s (28 atoms, 36 k-points) to 7.6 min (84 atoms, 32 k-points, cell with vacuum) on 16 vCPUs, summing to 56 min.", "r²SCAN single point, 5 runs: from 12 s (14 atoms, 36 k-points) to 76 s (42 atoms, 4 k-points, cell with vacuum) on 4 vCPUs (Intel Xeon), summing to 2.7 min.", "r²SCAN relaxation in a fixed cell, 8 runs (cell with vacuum): from 15 s (42 atoms, 4 k-points, 5 steps) to 8.6 min (140 atoms, 6 k-points, 7 steps) on 16 vCPUs, summing to 16 min.", "r²SCAN single point with band energies, 5 runs (cell with vacuum): from 96 s (70 atoms, 9 k-points, bands at 20 k-points) to 14 min (140 atoms, 8 k-points, bands at 17 k-points) on 16 vCPUs, summing to 25 min.", "r²SCAN single point with band energies (14 atoms, 3×3×3 k-mesh, bands at 1 k-point): 8 s on 4 vCPUs (Intel Xeon).", "HSE06 single point with band energies (14 atoms, 3×3×3 k-mesh, bands at 1 k-point): 13 s on 16 vCPUs (AMD EPYC).", "HSE06 single point, 4 runs (cell with vacuum): from 41 s (42 atoms, 4 k-points) to 8.9 min (56 atoms, 6 k-points) on 16 vCPUs, summing to 13 min.", "r²SCAN single point, 4 runs: from 9 s (14 atoms, 54 k-points) to 4.1 min (42 atoms, 9 k-points, cell with vacuum) on 4 vCPUs, summing to 8.1 min.", "r²SCAN relaxation in a fixed cell, 2 runs (42 atoms, 4 k-points, cell with vacuum): 69 s (5 steps) and 79 s (4 steps) on 4 vCPUs.", "Together these used 32 vCPU-hours.", "These runs were for 9 cuts of its faces together."]}}